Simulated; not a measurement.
{"material": "amorphous SiO₂/largely crystalline HfO₂ with an oxide layer of 50% Nb and 50% Tm", "family": "dipole layers between amorphous silica and largely crystalline hafnia", "design": {"dopant": "Tm", "codopant": "Nb", "share": 50}, "added_cations_1e14_per_cm2": {"Nb": 3.63, "Tm": 3.63}, "method": "Learned potentials made this structure. NEP89 quenched the two films, and PET-MAD relaxed them, and then, with every mass set to 25 u, melted the middle of the stack at 5000 K, held it at 3200 K for 4.5 ps, cooled it to 1400 K in 9 ps and then to 100 K, and relaxed it. r²SCAN in our DFT code at 500 eV (PAW, Γ point, dipole correction) then relaxed it for up to 12 steps, towards 0.12 eV/Å. Atoms tagged 0 stayed where the potentials put them, and those tagged 2 moved as one body. The undoped stacks' and crystalline oxides' values were calculated beforehand in our DFT code, with the same PAW files. A threshold shift is the vacuum step of a blank, which is the same stack with a layer of HfO₂, less this stack's. The learned potential is poor for open 4f shells, so it melted Lu in place of Tm, and only the DFT relaxation tells the two apart. There Tm is trivalent, with its 4f electrons held in the core, so their levels are left out of the gap.", "check_against_measurements": "This method missed its check: for six elements, differences between mean shifts were 0.32 V off, where 0.25 was allowed and predicting no change gives 0.44. That supports a large change's direction, and not its size. The other quantities are unchecked. No measured shift was compared for Nb. No measured shift was compared for Tm.", "limits": "There is no silicon channel, gate metal or fixed charge, and the layer was put at the interface by hand. The potentials have no explicit long-range electrostatics. PET-MAD's energies favour large dipoles more than r²SCAN's do, so it probably exaggerates differences between layers. The slab's free faces can set its gap. The melt's height is fixed by an assumed volume for each oxide, which the added thickness mostly repeats.", "note": "This is one small glass. Its step scatters from glass to glass by 0.6 to 1.2 V, depending on the layer, so only the mean of many is a prediction. A state's shares are as our DFT code divides it among the atoms, and another division would give other shares.", "caution": "Some of these results are doubtful; see the notes after them.", "zero_of_the_shifts": "The blank only adds HfO₂ to HfO₂, which should shift nothing, yet its vacuum step lies 0.26 ± 0.05 V from that of the stack with no layer, for an unknown cause. So the zero of these shifts is unsure by about that much, and those from the blank were mostly more negative than the measured ones. This layer's mean shift is negative from the blank and positive from the stack with no layer, so the calculation doesn't show which way it moves a threshold.", "threshold_shift_of_all_cells_V": {"mean": -0.153, "standard_error": 0.073, "cells": 128, "mean_from_the_stack_with_no_layer": 0.112}, "r2SCAN": {"vacuum_step_hafnia_less_silica_eV": -1.41, "slab_gap_eV": 3.408, "highest_filled_state_shares": {"Si": 0.01, "O": 0.96, "Hf": 0.02, "Tm": 0.0, "Nb": 0.02}, "lowest_empty_state_shares": {"Si": 0.0, "O": 0.33, "Hf": 0.04, "Tm": 0.01, "Nb": 0.61}, "threshold_shift_V": -0.217, "largest_force_left_eV_per_angstrom": 0.065, "dopants": {"Nb": {"effective_coordination_number": 4.89, "oxygen_bond_angstrom": 1.948, "share_of_its_oxygens_on_Si": 0.11, "share_of_its_oxygens_on_Hf": 0.68}, "Tm": {"effective_coordination_number": 5.55, "oxygen_bond_angstrom": 2.216, "share_of_its_oxygens_on_Si": 0.25, "share_of_its_oxygens_on_Hf": 0.75}}, "Si_O_Si_bridges": 44, "oxygens_on_one_Si": 8, "O_O_bonds": 0}, "structure_from_the_learned_potentials": {"cell_angstrom": [10.5, 10.5, 30.0], "elements": "Si Si O O Si O O Si O Si Si Si O O O O Si Si O O O O Si O O O O O Si O Si O O O O O Si O Si O Si O O O O O O O O O Si O Si Si Si Si O Si O O O O O Si Si O O O O O O Si O O O O O O Hf O O O O O Hf O O Hf O Hf O O Hf O O O Hf Hf O Hf Hf O O Hf O O O O Hf Hf O Hf Hf Hf O O O O Hf O O O O O O O Hf O Hf Hf O O Hf O O O O Hf Hf Hf O Hf O O O O O Tm O O O Nb Tm O O Tm O O O O O Tm Nb O Nb O Nb O", "tags": "100111101110010111010010101001011010100111000111111010001110000100111010112212212112222221111121121222211212222121211112221111112122212121211122111111111111111111111111", "positions_angstrom": [[5.74, 4.21, 13.53], [10.06, 7.42, 6.582], [2.42, 7.739, 7.72], [3.756, 8.181, 10.068], [6.887, 2.268, 11.985], [0.721, 3.326, 9.87], [6.493, 3.208, 10.679], [6.4, 3.985, 7.128], [6.945, 0.78, 11.328], [0.04, 6.497, 13.624], [10.048, 1.122, 13.436], [7.18, 6.887, 6.275], [9.618, 8.591, 7.634], [5.012, 3.958, 17.698], [2.889, 2.609, 8.644], [0.797, 9.567, 10.495], [1.257, 2.592, 11.238], [7.792, 3.566, 9.739], [6.654, 5.325, 6.186], [9.704, 5.241, 12.942], [2.307, 5.9, 5.924], [6.117, 7.909, 5.545], [3.346, 4.77, 11.672], [0.992, 3.598, 7.118], [4.066, 4.328, 10.294], [8.722, 7.001, 5.716], [0.153, 7.729, 12.532], [6.251, 1.048, 8.692], [8.091, 9.01, 7.998], [4.376, 4.73, 12.88], [3.432, 8.661, 8.57], [2.09, 1.255, 10.778], [2.511, 4.506, 16.715], [0.709, 1.144, 8.566], [8.45, 2.047, 9.557], [4.889, 4.062, 7.698], [8.426, 4.557, 12.255], [2.571, 5.163, 8.399], [4.986, 8.916, 6.17], [2.48, 8.822, 12.314], [1.602, 0.205, 9.596], [0.486, 10.301, 13.137], [0.806, 8.001, 5.678], [0.138, 6.085, 7.342], [6.625, 2.439, 6.547], [2.855, 0.909, 17.155], [10.37, 2.059, 14.797], [0.092, 1.014, 17.554], [8.28, 2.948, 12.523], [8.595, 4.671, 10.63], [3.5, 7.795, 11.613], [2.778, 10.134, 8.563], [0.906, 9.128, 12.112], [1.266, 2.675, 8.453], [3.678, 4.028, 8.764], [6.469, 0.862, 7.067], [2.147, 3.709, 12.048], [5.067, 8.153, 14.103], [5.839, 2.595, 13.167], [7.447, 4.266, 8.327], [7.717, 10.283, 7.011], [4.834, 8.659, 7.776], [3.55, 8.438, 5.483], [7.444, 0.738, 9.767], [1.484, 5.181, 7.173], [7.299, 7.582, 7.761], [0.115, 2.143, 12.263], [8.001, 9.728, 9.471], [9.663, 6.941, 14.911], [5.354, 0.035, 6.142], [4.847, 7.965, 12.503], [2.321, 7.546, 6.105], [10.422, 0.631, 20.297], [7.251, 5.998, 19.228], [3.736, 4.378, 24.466], [6.181, 7.872, 24.513], [7.937, 0.866, 20.925], [6.501, 6.121, 22.701], [7.618, 0.873, 22.981], [5.239, 6.694, 17.386], [3.78, 6.117, 22.505], [0.964, 7.199, 17.086], [10.288, 7.856, 20.771], [9.035, 9.62, 22.504], [7.618, 4.372, 22.987], [8.989, 7.873, 24.462], [3.735, 0.873, 24.456], [2.369, 7.87, 22.983], [6.176, 0.868, 24.506], [1.238, 4.452, 18.414], [2.934, 1.006, 20.728], [6.121, 9.591, 16.864], [9.089, 9.557, 20.333], [5.23, 1.508, 16.69], [8.982, 0.875, 24.458], [4.84, 10.243, 18.849], [1.072, 7.691, 19.216], [10.283, 6.12, 24.09], [8.19, 4.248, 20.781], [2.369, 4.372, 22.987], [5.034, 9.618, 24.085], [6.5, 2.623, 22.699], [1.255, 9.621, 22.703], [3.871, 6.13, 20.408], [1.982, 9.586, 19.19], [6.18, 4.368, 24.517], [2.512, 7.783, 20.876], [9.028, 2.626, 22.505], [5.032, 6.119, 24.093], [2.366, 0.872, 22.986], [3.779, 2.628, 22.507], [8.875, 6.232, 20.43], [7.621, 7.87, 22.987], [4.021, 2.87, 20.389], [1.25, 6.12, 22.696], [9.88, 8.636, 18.484], [3.303, 8.661, 17.072], [0.062, 3.915, 16.818], [9.149, 2.398, 20.412], [8.987, 4.378, 24.463], [3.782, 9.618, 22.501], [1.249, 2.621, 22.696], [8.115, 2.585, 18.579], [4.561, 9.619, 14.701], [10.449, 5.782, 19.244], [5.741, 2.268, 19.482], [9.433, 2.205, 16.673], [4.922, 7.844, 20.143], [10.282, 9.62, 24.092], [3.678, 9.513, 20.31], [0.931, 7.868, 24.513], [0.925, 0.872, 24.514], [5.031, 2.621, 24.092], [2.667, 4.394, 20.877], [0.93, 4.368, 24.513], [2.763, 2.834, 18.698], [3.738, 7.871, 24.455], [1.453, 1.078, 18.967], [10.28, 2.621, 24.09], [6.405, 6.244, 15.914], [7.906, 7.338, 16.962], [6.616, 0.867, 18.198], [6.505, 9.619, 22.693], [9.028, 6.123, 22.504], [7.01, 5.087, 12.89], [5.196, 4.627, 20.228], [7.664, 9.848, 18.92], [7.568, 10.002, 15.08], [6.643, 7.99, 14.542], [9.466, 9.491, 15.797], [2.858, 6.304, 11.583], [4.26, 10.086, 16.592], [3.107, 6.596, 16.567], [2.591, 6.15, 18.81], [1.392, 5.834, 14.221], [1.346, 3.848, 14.936], [8.549, 0.575, 13.573], [7.382, 4.666, 17.061], [0.386, 2.972, 19.508], [5.749, 4.522, 15.08], [3.149, 2.728, 15.094], [6.478, 8.043, 18.668], [3.765, 2.732, 16.815], [7.753, 7.938, 20.826], [6.665, 4.192, 18.679], [4.429, 6.912, 14.914], [9.686, 7.9, 16.609], [7.766, 1.151, 16.454]]}, "structure_after_r2SCAN": {"cell_angstrom": [10.5, 10.5, 30.0], "elements": "Si Si O O Si O O Si O Si Si Si O O O O Si Si O O O O Si O O O O O Si O Si O O O O O Si O Si O Si O O O O O O O O O Si O Si Si Si Si O Si O O O O O Si Si O O O O O O Si O O O O O O Hf O O O O O Hf O O Hf O Hf O O Hf O O O Hf Hf O Hf Hf O O Hf O O O O Hf Hf O Hf Hf Hf O O O O Hf O O O O O O O Hf O Hf Hf O O Hf O O O O Hf Hf Hf O Hf O O O O O Tm O O O Nb Tm O O Tm O O O O O Tm Nb O Nb O Nb O", "tags": "100111101110010111010010101001011010100111000111111010001110000100111010112212212112222221111121121222211212222121211112221111112122212121211122111111111111111111111111", "positions_angstrom": [[5.877, 4.234, 13.473], [10.06, 7.42, 6.582], [2.42, 7.739, 7.72], [3.779, 8.164, 10.043], [6.985, 2.272, 11.968], [0.768, 3.343, 9.876], [6.565, 3.212, 10.667], [6.4, 3.985, 7.128], [7.002, 0.787, 11.312], [0.157, 6.477, 13.549], [10.18, 1.12, 13.396], [7.18, 6.887, 6.275], [9.618, 8.591, 7.634], [5.265, 3.959, 17.535], [2.889, 2.609, 8.644], [0.854, 9.57, 10.492], [1.344, 2.602, 11.219], [7.845, 3.552, 9.709], [6.654, 5.325, 6.186], [9.846, 5.218, 12.844], [2.307, 5.9, 5.924], [6.117, 7.909, 5.545], [3.433, 4.768, 11.67], [0.992, 3.598, 7.118], [4.112, 4.312, 10.278], [8.722, 7.001, 5.716], [0.223, 7.739, 12.494], [6.251, 1.048, 8.692], [8.091, 9.01, 7.998], [4.492, 4.732, 12.849], [3.432, 8.661, 8.57], [2.16, 1.264, 10.75], [2.731, 4.509, 16.56], [0.709, 1.144, 8.566], [8.483, 2.03, 9.499], [4.889, 4.062, 7.698], [8.544, 4.561, 12.176], [2.571, 5.163, 8.399], [4.986, 8.916, 6.17], [2.571, 8.804, 12.31], [1.626, 0.218, 9.591], [0.637, 10.314, 13.116], [0.806, 8.001, 5.678], [0.138, 6.085, 7.342], [6.625, 2.439, 6.547], [3.07, 0.916, 17.038], [10.523, 2.064, 14.727], [0.303, 1.077, 17.442], [8.387, 2.959, 12.464], [8.698, 4.652, 10.552], [3.578, 7.782, 11.588], [2.778, 10.134, 8.563], [1.001, 9.124, 12.096], [1.266, 2.675, 8.453], [3.678, 4.028, 8.764], [6.469, 0.862, 7.067], [2.238, 3.699, 12.059], [5.261, 8.156, 13.977], [5.96, 2.615, 13.156], [7.447, 4.266, 8.327], [7.717, 10.283, 7.011], [4.834, 8.659, 7.776], [3.55, 8.438, 5.483], [7.464, 0.736, 9.747], [1.484, 5.181, 7.173], [7.299, 7.582, 7.761], [0.197, 2.146, 12.22], [8.006, 9.72, 9.467], [9.763, 6.866, 14.838], [5.354, 0.035, 6.142], [4.972, 7.967, 12.39], [2.321, 7.546, 6.105], [10.656, 0.667, 20.16], [7.504, 6.027, 19.084], [4.021, 4.41, 24.322], [6.466, 7.904, 24.369], [8.182, 0.9, 20.78], [6.786, 6.153, 22.557], [7.903, 0.905, 22.837], [5.49, 6.68, 17.269], [4.065, 6.149, 22.361], [1.206, 7.212, 16.936], [10.546, 7.884, 20.632], [9.32, 9.652, 22.36], [7.903, 4.404, 22.843], [9.274, 7.905, 24.318], [4.02, 0.905, 24.312], [2.654, 7.902, 22.839], [6.461, 0.9, 24.362], [1.46, 4.478, 18.259], [3.185, 1.044, 20.593], [6.321, 9.598, 16.742], [9.334, 9.592, 20.183], [5.439, 1.49, 16.553], [9.267, 0.907, 24.314], [5.076, 10.291, 18.736], [1.319, 7.722, 19.084], [10.568, 6.152, 23.946], [8.452, 4.285, 20.658], [2.654, 4.404, 22.843], [5.319, 9.65, 23.941], [6.785, 2.655, 22.555], [1.54, 9.653, 22.559], [4.11, 6.169, 20.259], [2.202, 9.623, 19.073], [6.465, 4.4, 24.373], [2.752, 7.805, 20.731], [9.313, 2.658, 22.361], [5.317, 6.151, 23.949], [2.651, 0.904, 22.841], [4.064, 2.66, 22.362], [9.125, 6.259, 20.282], [7.906, 7.902, 22.842], [4.262, 2.905, 20.245], [1.535, 6.152, 22.552], [10.111, 8.655, 18.353], [3.567, 8.654, 17.034], [0.276, 3.952, 16.684], [9.398, 2.428, 20.277], [9.272, 4.41, 24.319], [4.067, 9.65, 22.356], [1.534, 2.653, 22.552], [8.349, 2.625, 18.452], [4.731, 9.602, 14.586], [10.68, 5.817, 19.082], [5.986, 2.314, 19.353], [9.61, 2.264, 16.601], [5.151, 7.88, 20.015], [10.566, 9.652, 23.948], [3.91, 9.547, 20.168], [1.216, 7.9, 24.369], [1.21, 0.904, 24.37], [5.316, 2.653, 23.948], [2.927, 4.427, 20.742], [1.214, 4.4, 24.369], [3.007, 2.866, 18.554], [4.023, 7.903, 24.311], [1.683, 1.111, 18.826], [10.565, 2.653, 23.946], [6.656, 6.274, 15.795], [8.106, 7.445, 16.824], [6.833, 0.896, 18.073], [6.79, 9.651, 22.549], [9.313, 6.155, 22.36], [7.13, 5.113, 12.802], [5.427, 4.674, 20.045], [7.904, 9.892, 18.776], [7.808, 9.941, 15.018], [6.841, 7.997, 14.374], [9.783, 9.48, 15.642], [2.936, 6.294, 11.573], [4.466, 10.091, 16.474], [3.337, 6.6, 16.443], [2.822, 6.162, 18.67], [1.536, 5.848, 14.109], [1.536, 3.836, 14.787], [8.683, 0.581, 13.488], [7.662, 4.69, 16.912], [0.63, 3.013, 19.382], [5.936, 4.548, 15.018], [3.354, 2.704, 14.967], [6.716, 8.076, 18.548], [3.99, 2.739, 16.675], [8.006, 7.972, 20.674], [6.892, 4.231, 18.523], [4.647, 6.913, 14.794], [9.931, 7.909, 16.493], [7.996, 1.135, 16.35]]}, "notes_on_the_results": {"known_limit": "Where our DFT code holds a lanthanide's 4f shell in the core, it uses pslibrary's PAW files with an added f projector. That projector was set by agreement with VASP, so a repeat in VASP isn't wholly independent. "}, "run_times": ["melt and quench of 2 cells with the learned potential PET-MAD, 64 runs (168 atoms): 2,195 to 6,364 s each on 4 vCPUs (AMD EPYC, Intel Xeon).", "r²SCAN relaxation in our DFT code, 128 runs (168 atoms): 156 to 834 s each on 16 vCPUs (AMD EPYC, Intel Xeon).", "HSE06 single point in our DFT code, 4 runs (168 atoms): 662 to 961 s each on 16 vCPUs (AMD EPYC)."]}